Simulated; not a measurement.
{"formula": "Ti2Ni3Zn", "space_group": "P-3m1", "property": "relaxed structure and formation energy", "method": {"name": "r²SCAN", "program": "dft", "known_error": "On magnetic metals in our tests, it missed measured formation enthalpies by 0.08 eV per atom and volumes by 2% on average. Its competing phases and elements may have used any of our builds. Put on one zero, their energies agreed within 0.13 meV per atom in nine of ten, but about one magnetic run in fifty ended in another state."}, "notes": ["A learned potential took the relaxation's first steps, and DFT finished it. No distortion of lower symmetry was looked for, except any that an order of spins or orbitals brings, so the crystal may be unstable against one.", "The hull is built from a list of measured and predicted phases of these elements, in the same method. Most of those were relaxed by a learned potential and then loosely by DFT, which in a few left the potential's cell as it was.", "In our tests the cohesive energies of 22 transition metals missed by 0.4 eV per atom on average, and a compound carries its elements' errors in proportion.", "The states at the Fermi level are averaged over about 0.1 eV.", "A label such as Ti1 counts that element's sites, in the structure's order.", "The formation energy is relative to ω-Ti (lower in r²SCAN than its usual form), ferromagnetic fcc Ni and hcp Zn.", "Our list of phases has no other structure of this formula, so none was compared."], "caution": "Some of these results are doubtful; see the notes after them.", "values": {"formation_energy_eV_per_atom": -0.386, "energy_above_hull_meV_per_atom": 28, "cohesive_energy_eV_per_atom": 4.52, "band_gap_eV": 0.0, "states_at_fermi_level_per_eV_per_atom": 0.76, "unenhanced_sommerfeld_coefficient_mJ_per_K2_per_mol_of_atoms": 1.79, "density_g_per_cm3": 7.35, "volume_Å3_per_atom": 12.69, "magnetic_order": "antiferromagnetic", "kind_of_order_is_decided_in_this_method": false, "net_moment_μB_per_formula_unit": 0.0, "dimensions_of_bonding": 3, "is_polar": false, "nearest_neighbours_Å": {"Ti–Ni": 2.47, "Ni–Zn": 2.5}, "neighbours": {"Ti1": "8 Ni (6 at 2.51 and 2 at 2.52 Å) and 6 Ti at 3.02 Å", "Ti2": "8 Ni (6 at 2.52 and 2 at 2.58 Å) and 6 Zn at 2.94 Å", "Ti3": "8 Ni at 2.47 to 2.64 Å, 3 Zn at 2.86 Å and 3 Ti at 3.02 Å", "Ni1": "5 Ti (3 at 2.49, 1 at 2.52 and 1 at 2.58 Å), 3 Zn at 2.55 Å and 6 Ni at 2.99 Å", "Ni2": "4 Ti (1 at 2.47 and 3 at 2.52 Å), 4 Zn (1 at 2.50 and 3 at 2.56 Å) and 3 Ni at 2.87 Å", "Ni3": "7 Ti (3 at 2.51, 1 at 2.58 and 3 at 2.64 Å), 1 Zn at 2.67 Å and 6 Ni (3 at 2.81 and 3 at 2.99 Å)", "Zn": "8 Ni at 2.50 to 2.67 Å and 6 Ti (3 at 2.86 and 3 at 2.94 Å)"}, "lowest_mixture_of_other_formulas": [{"formula": "TiNiZn", "space_group": "Cmcm", "share_of_atoms": 0.5, "formation_energy_eV_per_atom": -0.384, "structure_is_from": "Alexandria"}, {"formula": "TiNi3", "space_group": "P6_3/mmc", "share_of_atoms": 0.333, "formation_energy_eV_per_atom": -0.465, "structure_is_from": "the Materials Project"}, {"formula": "TiNi", "space_group": "Cmcm", "share_of_atoms": 0.167, "formation_energy_eV_per_atom": -0.4, "structure_is_from": "the Materials Project"}], "energy_above_that_mixture_meV_per_atom": 28}, "structure": {"cell": {"a": 4.149, "c": 10.213}, "sites": [["Ti", "1a", 0, 0, 0], ["Ti", "1b", 0, 0, 0.5], ["Ti", "2d", "1/3", "2/3", 0.1803], ["Ni", "2c", 0, 0, 0.2471], ["Ni", "2d", "1/3", "2/3", 0.4224], ["Ni", "2d", "1/3", "2/3", 0.928], ["Zn", "2d", "1/3", "2/3", 0.6669]], "relaxed_in": "r²SCAN", "before_relaxation": {"source": "a calculated one from the Alexandria database", "space_group": "P-3m1", "cell": {"a": 4.196, "c": 10.291}, "sites": [["Ti", "1a", 0, 0, 0], ["Ti", "1b", 0, 0, 0.5], ["Ti", "2d", "1/3", "2/3", 0.1798], ["Ni", "2c", 0, 0, 0.2468], ["Ni", "2d", "1/3", "2/3", 0.4227], ["Ni", "2d", "1/3", "2/3", 0.9304], ["Zn", "2d", "1/3", "2/3", 0.6679]]}}, "notes_on_the_results": {"notes": ["The relaxed crystal is itself among the listed phases, one from Alexandria.", "The magnetic order is undecided, since the lowest states are too close to rank with confidence. Only some starts reach its moments, and DFT often gives such a metal moments that the real one lacks, so this one's may not be real."]}, "run_times": {"relaxation_and_ground_state": ["The learned potential PET-OMat, first guess at the structure, which DFT may not use (12 atoms): 11 s on 4 vCPUs (AMD EPYC).", "r²SCAN single point, 12 runs: from 12 s (12 atoms, 288 k-points, light settings) to 3.2 min (24 atoms, 144 k-points, spin-polarised, light settings) on 4 vCPUs, summing to 11 min.", "r²SCAN single point, 2 runs (24 atoms, 144 k-points, spin-polarised, light settings): 39 to 52 s each on 16 vCPUs (AMD EPYC).", "r²SCAN single point (24 atoms, 288 k-points, spin-polarised): 6 s on one H100 GPU.", "r²SCAN relaxation (12 atoms, 243 k-points, 6 steps): 19 s on 4 vCPUs (Intel Xeon 6975P-C).", "r²SCAN single point with band energies (24 atoms, 288 k-points, bands at 214 k-points, spin-polarised): 4.3 min on 16 vCPUs (Intel Xeon Platinum 8488C).", "Together these used 2.3 vCPU-hours and 6 s of an H100."]}}